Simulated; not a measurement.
{"formula": "TaCr", "space_group": "P6_3/mmc", "property": "Bader charges", "method": {"name": "r²SCAN, with Bader's analysis of the density", "program": "our DFT code", "known_error": "In our tests on over 100 crystals, our DFT code's and VASP's mean charges of an element differed by 0.01 e in the median, and by about 0.3 e at most, in perchlorates, where our DFT code's match a calculation with all the electrons."}, "notes": ["Sites are numbered by element in the order of the structure's list, and are given only where an element's atoms differ by 0.05 e or more.", "A Bader charge is not an oxidation state: in a salt it's usually smaller, and in an alloy it also counts how the atoms share the space.", "Our own script averages the atoms' charges, and gives any maximum of the density on a bond between two like atoms of a non-metal or metalloid to those atoms.", "Electrons between the atoms, as in an electride, count as an atom's unless the density has a maximum there.", "The values leave out spin–orbit coupling.", "The remaining notes are on the crystal's structure and ground state.", "r²SCAN puts the magnetic metals Cr, Fe and Co too low in energy beside many of their compounds, so one that has been made can seem unstable, most of all where that element is among its competing phases.", "r²SCAN can give a metal moments that are too large, or that the real one lacks, and can choose the wrong order."], "structure": {"cell": {"a": 5.003, "c": 8.351}, "sites": [["Ta", "2a", 0, 0, 0], ["Ta", "4f", "1/3", "2/3", 0.0636], ["Cr", "6h", 0.825, 0.65, 0.25]], "relaxed_in": "r²SCAN", "starting_structure": "a calculated one from the Open Quantum Materials Database"}, "values": {"mean_charges_e": {"Ta": 0.29, "Cr": -0.29}, "charges_of_unlike_sites_e": {"Ta1": -0.37, "Ta2": 0.63}, "mean_basin_volumes_Å3": {"Ta": 16.8, "Cr": 13.4}}, "ground_state": {"method": "r²SCAN", "program": "our DFT code", "energy_above_hull_meV_per_atom": 116, "magnetic_order": "antiferromagnetic"}, "notes_on_the_results": {"notes": ["The remaining notes are on the crystal's structure and ground state.", "Another structure of this formula, one from OQMD in space group P6_3/mmc too but with its atoms arranged differently, lies 12 meV per atom below the crystal."]}, "run_times": {"this_property": ["Our DFT code, r²SCAN single point with Bader charges (24 atoms, 300 k-points, spin-polarised): 3.6 min on 16 vCPUs (Intel Xeon)."]}}